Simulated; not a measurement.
{"formula": "CdGeAsP", "space_group": "I2_12_12_1", "property": "infrared spectrum", "method": {"name": "r²SCAN, from the harmonic vibrations at Γ and the Born charges", "program": "dft", "known_error": "In our tests of r²SCAN on 200 measured infrared and Raman lines of 41 crystals, half of the frequencies were within 1.6% and nine in ten within 7%, soft ones worst, but no intensity was compared with a measurement."}, "notes": ["By symmetry, the optical modes are 4A, seen in Raman spectra alone; and 5B1 + 6B2 + 6B3, seen in both Raman and infrared spectra.", "The lines are at their harmonic, transverse frequencies. Stability away from Γ wasn't calculated. Only some are described one by one, mostly the strongest. Intensities are areas, averaged over directions and for a mole of the formula as it's written. A relative one has the largest as 100. Brackets give the direction of the field that is absorbed. Only the main shares of the kinetic energy are given. A line with no motion named may still stretch bonds."], "values": {"infrared_active_lines": 17, "strongest_line_cm-1": 334, "its_intensity_km_per_mol": 223, "total_intensity_km_per_mol": 963, "highest_polar_longitudinal_frequency_cm-1": 367, "lines": [{"frequency_cm-1": 54, "symmetry": "B2 (∥ b)", "relative_intensity": 0, "raman_active": true, "kinetic_energy": "Cd 70%, As 16%"}, {"frequency_cm-1": 199, "symmetry": "B1 (∥ c)", "relative_intensity": 18, "raman_active": true, "kinetic_energy": "As 85%"}, {"frequency_cm-1": 201, "symmetry": "B2 (∥ b)", "relative_intensity": 14, "raman_active": true, "kinetic_energy": "As 69%, Cd 30%"}, {"frequency_cm-1": 237, "symmetry": "B1 (∥ c)", "relative_intensity": 17, "raman_active": true, "kinetic_energy": "As 69%, Ge 22%", "motion": "stretches Ge–As"}, {"frequency_cm-1": 269, "symmetry": "B2 (∥ b)", "relative_intensity": 25, "raman_active": true, "kinetic_energy": "As 50%, Ge 50%", "motion": "stretches Ge–As"}, {"frequency_cm-1": 272, "symmetry": "B3 (∥ a)", "relative_intensity": 53, "raman_active": true, "kinetic_energy": "P 79%"}, {"frequency_cm-1": 281, "symmetry": "B1 (∥ c)", "relative_intensity": 48, "raman_active": true, "kinetic_energy": "P 92%"}, {"frequency_cm-1": 334, "symmetry": "B2 (∥ b)", "relative_intensity": 100, "raman_active": true, "kinetic_energy": "P 71%, Ge 26%", "motion": "stretches Ge–P"}, {"frequency_cm-1": 354, "symmetry": "B1 (∥ c)", "relative_intensity": 44, "raman_active": true, "kinetic_energy": "P 83%, Ge 15%", "motion": "stretches Ge–P"}, {"frequency_cm-1": 355, "symmetry": "B3 (∥ a)", "relative_intensity": 78, "raman_active": true, "kinetic_energy": "P 76%, Ge 24%", "motion": "stretches Ge–P"}], "all_absorbing_lines_cm-1": [54, 57, 79, 100, 113, 160, 172, 199, 201, 237, 260, 269, 272, 281, 334, 354, 355], "their_relative_intensities": [0, 0, 1, 2, 4, 11, 8, 18, 14, 17, 10, 25, 53, 48, 100, 44, 78]}, "structure": {"cell": {"a": 5.822, "b": 5.905, "c": 11.08}, "sites": [["Cd", "4c", 0, 0.25, 0.1162], ["Ge", "4c", 0, 0.25, 0.622], ["As", "4a", 0.2748, 0, 0.25], ["P", "4b", 0.25, 0.5369, 0]], "relaxed_in": "r²SCAN", "starting_structure": "a calculated one from the Materials Project"}, "ground_state": {"method": "r²SCAN", "program": "dft", "energy_above_hull_meV_per_atom": 6, "magnetic_order": "none"}, "notes_on_the_results": {"notes": ["The Born charges, as means over directions and each element's atoms, are 2.11 for Cd, 2.14 for Ge, −1.92 for As and −2.33 for P.", "The remaining notes are on the crystal's structure and ground state.", "At its size, the gap in r²SCAN is typically 20 to 40% too narrow, by our tests, and can be under half the real one."]}, "run_times": {"this_property": ["r²SCAN DFPT Γ-point phonons, permittivity and Born charges with their ground state (8 atoms, 200 k-points, 5,280-point k-mesh for the field's response in a reduced basis): 55 min on 32 vCPUs (Intel Xeon)."]}}